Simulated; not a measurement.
{"formula": "Ir2Ga3", "space_group": "P-3m1", "property": "relaxed structure and formation energy", "method": {"name": "r²SCAN", "program": "our DFT code", "known_error": "On alloys and other crystals with few anions or none in our tests, it missed measured formation enthalpies by 0.05 eV per atom and volumes by 1.5% on average. Its competing phases and elements may have used any of our builds. Put on one zero, their energies agreed within 0.13 meV per atom in nine of ten, but about one magnetic run in fifty ended in another state."}, "notes": ["A learned potential took the relaxation's first steps, and DFT finished it. No distortion of lower symmetry was looked for, except any that an order of spins or orbitals brings, so the crystal may be unstable against one.", "The values with spin–orbit coupling rest on a further run, with no atom moved. All the others leave it out. In our tests on six compounds, our DFT code and VASP differed by 0.01 eV per atom on average in the coupling's effect on the formation energy.", "The hull is built from a list of measured and predicted phases of these elements, in the same method. Most of those were relaxed by a learned potential and then loosely by DFT, which in a few left the potential's cell as it was.", "In our tests the cohesive energies of 22 transition metals missed by 0.4 eV per atom on average, and a compound carries its elements' errors in proportion.", "The states at the Fermi level are averaged over about 0.1 eV.", "A label such as Ga1 counts that element's sites, in the structure's order.", "The formation energy is relative to fcc Ir and α-Ga.", "Our list of phases has no other structure of this formula, so none was compared."], "values": {"formation_energy_eV_per_atom": -0.417, "energy_above_hull_meV_per_atom": 86, "cohesive_energy_eV_per_atom": 4.97, "band_gap_eV": 0.0, "states_at_fermi_level_per_eV_per_atom": 0.55, "unenhanced_sommerfeld_coefficient_mJ_per_K2_per_mol_of_atoms": 1.3, "density_g_per_cm3": 12.53, "volume_Å3_per_atom": 15.73, "magnetic_order": "none", "formation_energy_with_spin_orbit_eV_per_atom": -0.399, "band_gap_with_spin_orbit_eV": 0.0, "states_at_fermi_level_with_spin_orbit_per_eV_per_atom": 0.55, "dimensions_of_bonding": 3, "is_polar": false, "nearest_neighbours_Å": {"Ir–Ga": 2.49}, "neighbours": {"Ir": "8 Ga at 2.49 to 2.68 Å and 3 Ir at 2.90 Å", "Ga1": "6 Ir at 2.55 Å and 6 Ga at 3.06 Å", "Ga2": "5 Ir (1 at 2.49, 3 at 2.65 and 1 at 2.68 Å) and 6 Ga (3 at 2.80 and 3 at 3.06 Å)"}, "lowest_mixture_of_other_formulas": [{"formula": "Ir3Ga5", "space_group": "P-4n2", "share_of_atoms": 0.8, "formation_energy_eV_per_atom": -0.517, "structure_is_from": "the Materials Project"}, {"formula": "IrGa", "space_group": "C2/m", "share_of_atoms": 0.2, "formation_energy_eV_per_atom": -0.441, "structure_is_by_analogy": true}], "energy_above_that_mixture_meV_per_atom": 86}, "structure": {"cell": {"a": 4.191, "c": 5.171}, "sites": [["Ir", "2d", "1/3", "2/3", 0.154], ["Ga", "1a", 0, 0, 0], ["Ga", "2d", "1/3", "2/3", 0.6364]], "relaxed_in": "r²SCAN", "before_relaxation": {"source": "a calculated one from the Alexandria database", "space_group": "P-3m1", "cell": {"a": 4.233, "c": 5.232}, "sites": [["Ir", "2d", "1/3", "2/3", 0.1541], ["Ga", "1a", 0, 0, 0], ["Ga", "2d", "1/3", "2/3", 0.6362]]}}, "notes_on_the_results": {"notes": ["The IrGa in the mixture lies 11 meV per atom below a measured form, which is in space group Pm-3m (COD 1523837).", "No lower state came from starting with parallel or opposed spins."]}, "run_times": {"relaxation_and_ground_state": ["The learned potential PET-MAD, first guess at the structure, which DFT may not use (5 atoms): 9 s on 4 vCPUs (AMD EPYC).", "Our DFT code, r²SCAN single point, 11 runs: from 8 s (5 atoms, 486 k-points, light settings) to 18 s (5 atoms, 525 k-points, spin-polarised, light settings) on 4 vCPUs (Intel Xeon), summing to 2.3 min.", "Our DFT code, r²SCAN single point, 2 runs (10 atoms, 288 k-points, spin-polarised, light settings): 6 to 12 s each on 16 vCPUs.", "Our DFT code, r²SCAN relaxation (5 atoms, 525 k-points, 6 steps): 17 s on 4 vCPUs (Intel Xeon).", "Our DFT code, r²SCAN relaxation (5 atoms, 1,152 k-points, 5 steps): 13 s on 16 vCPUs (Intel Xeon).", "Our DFT code, r²SCAN single point with band energies (5 atoms, 800 k-points, bands at 330 k-points): 20 s on 4 vCPUs (Intel Xeon).", "Our DFT code, r²SCAN single point with density of states (5 atoms, 288 k-points, 2,304-point k-mesh for the density of states): 14 s on 4 vCPUs (Intel Xeon).", "Our DFT code, r²SCAN+SOC single point with density of states (5 atoms, 288 k-points, 2,304-point k-mesh for the density of states): 6 s on 16 vCPUs (AMD EPYC).", "Together these used 23 vCPU-minutes."]}}